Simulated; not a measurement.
{"formula": "CaPtF6", "space_group": "R-3", "property": "effective masses", "method": {"name": "r²SCAN without spin–orbit coupling or phonons, as the bare bands' conductivity masses, averaged over each edge's carriers at 300 K", "program": "The DFT code and BoltzTraP2 26.3.1"}, "notes": ["A carrier's mass is the harmonic mean over directions.", "The distance to the next band is the least at one k-point, among the states within 0.1 eV of the edge.", "Spin–orbit coupling on its heavy atoms can change the masses markedly.", "Coordinates of k are in the reciprocal axes of the conventional cell.", "The remaining notes are on the crystal's structure and ground state.", "In our tests on compounds of Rh, Ir, Pd, Pt or Au with oxygen or a halogen, the gap in r²SCAN was typically 30 to 50% narrower than HSE06's, which may itself be too wide.", "With spin–orbit coupling a gap in r²SCAN is usually too narrow, so it needn't be nearer the real one than the gap without."], "caution": "Some of these results are doubtful; see the notes after them.", "values": {"electron_mass_mₑ": 5.8, "electron_masses_by_direction_mₑ": {"in the ab plane": 6.0, "along c": 5.6}, "electron_density_of_states_mass_mₑ": 14, "effective_density_of_conduction_states_at_300_K_per_cm3": 1.3e+21, "conduction_bottom_at": "zone-boundary point k = (0, 0.5, 1)", "distance_to_the_next_conduction_band_eV": 0.0, "hole_mass_mₑ": 9.8, "hole_masses_by_direction_mₑ": {"in the ab plane": 12, "along c": 7.5}, "hole_density_of_states_mass_mₑ": 27, "effective_density_of_valence_states_at_300_K_per_cm3": 3.5e+21, "valence_top_at": "zone-boundary point k = (0.5, 0, 0.5)", "distance_to_the_next_valence_band_eV": 0.0}, "structure": {"cell": {"a": 5.227, "c": 14.859}, "sites": [["Ca", "3a", 0, 0, 0], ["Pt", "3b", 0, 0, 0.5], ["F", "18f", 0.0328, 0.3677, 0.2437]], "relaxed_in": "r²SCAN", "starting_structure": "a measured one from the Crystallography Open Database"}, "ground_state": {"method": "r²SCAN", "program": "dft", "energy_above_hull_meV_per_atom": 0, "magnetic_order": "none"}, "notes_on_the_results": {"notes": ["The valence band comes within 0.02 eV of its top at the zone-boundary point k = (0, 0.5, 1) too."], "on_the_method": {"known_error": "We have no test on bands as narrow as its electrons' and holes', whose masses depend strongly on the functional, and whose real carriers often hop as small polarons."}}, "run_times": {"this_property": ["r²SCAN single point with band energies, 2 runs (8 atoms, 98 k-points): 3 s (bands at 65 k-points) and 9 s (bands at 78 k-points) on 4 vCPUs (AMD EPYC).", "r²SCAN single point with band energies, 3 runs (8 atoms, 98 k-points): from 3 s (bands at 291 k-points) to 4 s (bands at 320 k-points) on 16 vCPUs (AMD EPYC), summing to 11 s.", "BoltzTraP2, band interpolation and Boltzmann transport (8 atoms, 5 bands, 398 irreducible k-points): 8 s on 4 vCPUs (Intel Xeon).", "Together these used 4.3 vCPU-minutes."]}}